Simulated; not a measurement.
{"formula": "Ti6O11", "space_group": "P-1", "property": "lattice thermal conductivity", "of": {"temperature_K": 300}, "method": {"name": "harmonic phonons by finite displacements in r²SCAN+U", "program": "Our DFT code for the forces and phonopy 4.13 for the interpolation, with our own scripts for the force constants and sums", "known_error": "In our tests of r²SCAN, 11 of 136 crystals with a measured structure had an imaginary mode, and in 7 crystals whose lowest mode was at 20i to 73i cm⁻¹, VASP's lay within 9 cm⁻¹ of it."}, "notes": ["Wavevectors q are in the reciprocal axes of the conventional cell.", "The remaining notes are on the crystal's structure and ground state.", "r²SCAN+U can choose the wrong magnetic order, or give one to a crystal that really has none.", "A U can give moments to a compound with one d electron that really has none, as it does the metal SrVO₃, and VO₂, whose ions really pair."], "caution": "The crystal's structure or ground state is in some doubt; see the notes after the results.", "values": {"conductivity_W_per_m_K": null}, "structure": {"cell": {"a": 5.601, "b": 7.152, "c": 9.72, "alpha": 89.73, "beta": 79.42, "gamma": 71.28}, "sites": [["Ti", "2i", 0.1783, 0.3033, 0.0685], ["Ti", "2i", 0.1863, 0.8009, 0.0638], ["Ti", "2i", 0.2269, 0.366, 0.4175], ["Ti", "2i", 0.2213, 0.8651, 0.4183], ["Ti", "2i", 0.3094, 0.4318, 0.7593], ["Ti", "2i", 0.3163, 0.9357, 0.7552], ["O", "2i", 0.0038, 0.6035, 0.1074], ["O", "2i", 0.052, 0.9269, 0.2433], ["O", "2i", 0.1022, 0.1465, 0.4729], ["O", "2i", 0.1218, 0.484, 0.6128], ["O", "2i", 0.1907, 0.6999, 0.856], ["O", "2i", 0.2156, 0.0331, 0.9645], ["O", "2i", 0.3486, 0.2356, 0.2197], ["O", "2i", 0.369, 0.5773, 0.3467], ["O", "2i", 0.4014, 0.8032, 0.5775], ["O", "2i", 0.4337, 0.1445, 0.7043], ["O", "2i", 0.4814, 0.328, 0.9302]], "relaxed_in": "r²SCAN+U (U = 1.4 eV on Ti)", "starting_structure": "a measured one from the Crystallography Open Database"}, "ground_state": {"method": "r²SCAN+U", "program": "our DFT code", "energy_above_hull_meV_per_atom": 4, "magnetic_order": "antiferromagnetic", "kind_of_order_is_decided_in_this_method": false}, "notes_on_the_results": {"notes": ["No conductivity was calculated, since the Boltzmann equation needs every phonon to be real.", "There are imaginary modes at 8 of the 8 wavevectors that were calculated. The lowest calculated mode is 339i cm⁻¹ at q = (1/2, 0, 0). It has 85% of its kinetic energy on O and 15% on Ti. O moves furthest. So the crystal, as calculated, would distort at 0 K. The interpolation between the waves goes down to 1411i cm⁻¹, which may be its own error.", "The remaining notes are on the crystal's structure and ground state.", "The magnetic order is undecided, since the lowest states are too close to rank with confidence."]}, "run_times": {"this_property": ["Our DFT code, r²SCAN+U single point, 310 runs (spin-polarised): from 1.9 min (68 atoms, 96 k-points) to 14 min (136 atoms, 48 k-points) on 16 vCPUs, summing to 34 h.", "Our DFT code, r²SCAN+U single point, 150 runs (136 atoms, 48 k-points, spin-polarised): 3.7 to 6.6 min each on 32 vCPUs (AMD EPYC), summing to 12 h.", "Our DFT code, PBEsol+U single point, 4 runs (68 atoms, spin-polarised): from 23 s (16 k-points) to 91 s (96 k-points) on 16 vCPUs (AMD EPYC), summing to 3.3 min.", "Our DFT code, PBEsol+U search for the lowest filling of the orbitals (68 atoms, 6 k-points, spin-polarised, light settings): 2.0 min on 16 vCPUs (AMD EPYC).", "Our DFT code, PBEsol+U relaxation (68 atoms, 30 k-points, spin-polarised, 8 steps): 85 s on 16 vCPUs (AMD EPYC).", "Our DFT code, PBEsol+U single point with band energies, 2 runs (68 atoms, 60 k-points, spin-polarised): 1.8 min (bands at 52 k-points) and 3.0 min (bands at 131 k-points) on 16 vCPUs (AMD EPYC).", "Our DFT code, PBEsol+U DFPT permittivity and Born charges with their ground state (68 atoms, 40 k-points, spin-polarised): 4.5 h on 32 vCPUs (Intel Xeon).", "phonopy, phonon spectrum and thermal properties from given force constants (34 atoms): 18 s on 4 vCPUs (AMD EPYC).", "phonopy, phonon density of states from given force constants (34 atoms): 7 s on 4 vCPUs (AMD EPYC).", "Together these used 1075 vCPU-hours."]}}